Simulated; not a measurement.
{"formula": "Ni4GeSb", "space_group": "Cmcm", "property": "plasma frequency and Fermi velocity", "method": {"name": "r²SCAN", "program": "The DFT code and BoltzTraP2 26.3.1", "known_error": "In our tests on 28 metals, its plasma frequencies missed the measured ones by 13% in the median and were mostly too high, most of all in the magnets Fe and FeSn, at 1.7 and 2.6 times the measured."}, "notes": ["BoltzTraP2 interpolated the bands from 600 irreducible k-points. The sums over the Fermi surface are at 300 K, without spin–orbit coupling. The plasma frequency is Drude's, unscreened. All electrons are taken to have one mean free path λ, which isn't calculated. Correlations that make electrons heavier are left out."], "values": {"plasma_frequency_eV": 3.43, "rms_fermi_velocity_1e5_m_per_s": 3.11, "resistivity_times_mean_free_path_1e-16_ohm_m2": 14.9, "lowest_plasma_frequency_eV": 2.84, "highest_plasma_frequency_eV": 3.79, "resistivity_times_mean_free_path_along_best_axis_1e-16_ohm_m2": 11.3, "resistivity_times_mean_free_path_along_worst_axis_1e-16_ohm_m2": 19.8}, "structure": {"cell": {"a": 3.693, "b": 16.599, "c": 5.108}, "sites": [["Ni", "4a", 0, 0, 0], ["Ni", "4c", 0, 0.4226, 0.25], ["Ni", "8f", 0, 0.1581, 0.5108], ["Ge", "4c", 0, 0.2753, 0.25], ["Sb", "4c", 0, 0.5823, 0.25]], "relaxed_in": "r²SCAN", "starting_structure": "a calculated one from the Alexandria database"}, "ground_state": {"method": "r²SCAN", "program": "dft", "energy_above_hull_meV_per_atom": 87, "magnetic_order": "none"}, "notes_on_the_results": {"notes": ["The plasma frequency is 3.79 eV along a, 3.59 along b and 2.84 along c, with a root mean square of 3.43. On their own k-mesh, these sums have 0.61 states per eV and atom at the Fermi level.", "The resistivity times λ is 11.3 × 10⁻¹⁶ Ω m² along a, 15.9 along b and 19.8 along c, with a harmonic mean of 14.9."]}, "run_times": {"this_property": ["r²SCAN single point with band energies, 5 runs (12 atoms, 336 k-points): from 12 s (bands at 96 k-points) to 36 s (bands at 320 k-points) on 16 vCPUs, summing to 1.9 min.", "BoltzTraP2, band interpolation and Boltzmann transport, 3 runs (12 atoms, 9 bands): from 5 s (96 irreducible k-points) to 8 s (600 irreducible k-points) on 4 vCPUs (AMD EPYC), summing to 18 s.", "Together these used 31 vCPU-minutes."]}}